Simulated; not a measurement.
{"formula": "C4H4BrCsN2O3", "space_group": "P2_1/c", "property": "phonon spectrum", "method": {"name": "harmonic phonons by finite displacements in r²SCAN+rVV10", "program": "The DFT code for the forces and phonopy 4.13 for the interpolation, with our own scripts for the force constants and sums", "known_error": "In our tests of r²SCAN on insulators without moments, the highest optical frequency at Γ, without any longitudinal shift, was typically 1.3% from the measured one (91 crystals) and the entropy at 298 K 1.2% (62), with nine in ten within about 6 and 4%, but one soft polar mode was 30% too low."}, "notes": ["The force constants are from frozen waves at 8 distinct wavevectors, on a superlattice that is at least 17 Å across.", "The LO–TO splitting is from Born charges and ε∞ found by perturbation theory with r²SCAN.", "The optical frequencies at Γ are without the shift of the longitudinal modes.", "The sums over the modes are given whether or not the crystal survives to each temperature, and leave out anharmonicity and thermal expansion.", "An instability between the calculated wavevectors could be missed, as could a weak one to a uniform strain.", "The Debye temperature is that of a Debye spectrum with the same mean frequency, and can lie far from the usual one, which rests on the sound waves.", "The dispersion's lines are in the reciprocal axes of the conventional cell, and run from Γ up to the wave that doubles the primitive cell. A point with * is interpolated, which is least sure for the lowest branches, and can make a real mode imaginary. At ζ = 0 the longitudinal modes have their shift for that direction. Only the lowest and the highest modes are listed, and … stands for the rest.", "Wavevectors q are in the reciprocal axes of the conventional cell.", "The remaining notes are on the crystal's structure and ground state.", "The gap in r²SCAN+rVV10 is typically 20 to 30% too narrow, by our tests."], "values": {"has_imaginary_modes": false, "highest_frequency_cm-1": 3308, "optical_frequencies_at_gamma_cm-1": [35, 37, 43, 45, 45, 51, 52, 54, 55, 56, 58, 59, 66, 66, 68, 68, 71, 74, 77, 80, 81, 81, 83, 85, 86, 89, 90, 91, 93, 95, 98, 104, 106, 109, 111, 118, 122, 123, 124, 131, 133, 134, 143, 146, 148, 181, 183, 185, 190, 193, 194, 196, 196, 201, 201, 204, 207, 397, 398, 398, 400, 404, 405, 418, 419, 463, 463, 463, 466, 502, 502, 507, 508, 530, 532, 532, 535, 609, 612, 613, 617, 642, 642, 648, 648, 659, 660, 664, 665, 753, 754, 754, 755, 809, 811, 822, 823, 842, 848, 862, 862, 922, 924, 927, 928, 942, 943, 944, 944, 960, 962, 968, 968, 1067, 1067, 1070, 1070, 1208, 1208, 1208, 1209, 1250, 1253, 1254, 1254, 1309, 1310, 1310, 1310, 1346, 1349, 1371, 1374, 1380, 1383, 1390, 1392, 1446, 1447, 1453, 1454, 1463, 1466, 1466, 1470, 1476, 1477, 1478, 1479, 1699, 1701, 1705, 1707, 1725, 1725, 1729, 1731, 1754, 1756, 1757, 1762, 2973, 2973, 2973, 2974, 3083, 3084, 3084, 3085, 3101, 3101, 3103, 3104, 3267, 3267, 3288, 3293], "highest_longitudinal_frequency_at_gamma_cm-1": 3308, "frequencies_at_zone_boundary_cm-1": {"q = (0, 0, 1/2)": [24, 24, 26, 26, 37, 37, 47, 47, 50, 50, 53, 53, 59, 59, 62, 62, 70, 70, 72, 72, 72, 72, 76, 76, 83, 83, 86, 86, 90, 90, 92, 92, 101, 101, 104, 104, 107, 107, 120, 120, 125, 125, 130, 130, 140, 140, 147, 147, 182, 182, 191, 191, 192, 192, 197, 197, 202, 202, 207, 207, 397, 397, 399, 399, 405, 405, 419, 419, 463, 463, 466, 466, 502, 502, 508, 508, 530, 530, 534, 534, 610, 610, 616, 616, 642, 642, 648, 648, 660, 660, 664, 664, 754, 754, 755, 755, 810, 810, 822, 822, 852, 852, 862, 862, 924, 924, 928, 928, 943, 943, 944, 944, 961, 961, 968, 968, 1067, 1067, 1070, 1070, 1208, 1208, 1209, 1209, 1251, 1251, 1254, 1254, 1309, 1309, 1310, 1310, 1347, 1347, 1374, 1374, 1381, 1381, 1392, 1392, 1447, 1447, 1454, 1454, 1464, 1464, 1468, 1468, 1477, 1477, 1478, 1478, 1703, 1703, 1704, 1704, 1725, 1725, 1731, 1731, 1756, 1756, 1758, 1758, 2973, 2973, 2974, 2974, 3083, 3083, 3084, 3084, 3101, 3101, 3103, 3103, 3267, 3267, 3292, 3292], "q = (0, 1/2, 0)": [25, 25, 34, 34, 40, 40, 45, 45, 48, 48, 54, 54, 58, 58, 65, 65, 69, 69, 71, 71, 72, 72, 75, 75, 79, 79, 84, 84, 93, 93, 97, 97, 98, 98, 108, 108, 113, 113, 120, 120, 123, 123, 133, 133, 138, 138, 148, 148, 181, 181, 189, 189, 190, 190, 197, 197, 200, 200, 205, 205, 397, 397, 400, 400, 405, 405, 420, 420, 463, 463, 466, 466, 503, 503, 508, 508, 531, 531, 538, 538, 611, 611, 615, 615, 642, 642, 648, 648, 660, 660, 664, 664, 754, 754, 754, 754, 810, 810, 822, 822, 845, 845, 862, 862, 923, 923, 928, 928, 943, 943, 943, 943, 961, 961, 967, 967, 1067, 1067, 1070, 1070, 1208, 1208, 1208, 1208, 1251, 1251, 1254, 1254, 1309, 1309, 1310, 1310, 1357, 1357, 1367, 1367, 1388, 1388, 1390, 1390, 1448, 1448, 1454, 1454, 1465, 1465, 1468, 1468, 1477, 1477, 1478, 1478, 1699, 1699, 1722, 1722, 1724, 1724, 1738, 1738, 1753, 1753, 1761, 1761, 2973, 2973, 2974, 2974, 3084, 3084, 3085, 3085, 3103, 3103, 3117, 3117, 3267, 3267, 3291, 3291], "q = (1/2, 0, 0)": [28, 30, 35, 37, 37, 41, 47, 48, 53, 54, 55, 56, 56, 59, 60, 62, 68, 69, 69, 72, 72, 75, 76, 79, 80, 82, 83, 86, 86, 87, 89, 89, 93, 95, 107, 108, 112, 112, 117, 123, 127, 128, 128, 132, 139, 139, 142, 144, 184, 186, 187, 189, 193, 194, 195, 196, 197, 201, 206, 210, 397, 398, 399, 400, 405, 406, 422, 422, 462, 463, 464, 465, 503, 503, 508, 508, 531, 532, 533, 534, 610, 613, 613, 616, 642, 642, 648, 648, 659, 660, 664, 665, 754, 754, 754, 754, 807, 808, 829, 833, 836, 840, 864, 868, 922, 923, 926, 928, 942, 943, 944, 944, 963, 964, 966, 966, 1067, 1067, 1070, 1070, 1207, 1208, 1209, 1210, 1252, 1253, 1255, 1255, 1309, 1309, 1309, 1310, 1346, 1347, 1371, 1376, 1380, 1382, 1391, 1392, 1448, 1449, 1451, 1456, 1461, 1469, 1469, 1472, 1477, 1477, 1477, 1478, 1698, 1701, 1712, 1716, 1718, 1720, 1725, 1741, 1752, 1762, 1762, 1764, 2973, 2973, 2974, 2974, 3083, 3084, 3084, 3084, 3100, 3102, 3104, 3107, 3267, 3267, 3292, 3303], "q = (1/2, 0, 1/2)": [28, 28, 37, 37, 42, 42, 48, 48, 52, 52, 55, 55, 58, 58, 60, 60, 64, 64, 71, 71, 73, 73, 77, 77, 80, 80, 82, 82, 87, 87, 92, 92, 101, 101, 103, 103, 112, 112, 120, 120, 127, 127, 131, 131, 138, 138, 143, 143, 185, 185, 188, 188, 194, 194, 195, 195, 200, 200, 207, 207, 398, 398, 399, 399, 406, 406, 423, 423, 462, 462, 464, 464, 503, 503, 508, 508, 531, 531, 535, 535, 611, 611, 615, 615, 642, 642, 648, 648, 659, 659, 665, 665, 754, 754, 754, 754, 808, 808, 830, 830, 838, 838, 865, 865, 924, 924, 926, 926, 943, 943, 944, 944, 964, 964, 966, 966, 1067, 1067, 1070, 1070, 1208, 1208, 1210, 1210, 1252, 1252, 1255, 1255, 1309, 1309, 1310, 1310, 1347, 1347, 1374, 1374, 1381, 1381, 1391, 1391, 1448, 1448, 1454, 1454, 1463, 1463, 1473, 1473, 1477, 1477, 1478, 1478, 1699, 1699, 1712, 1712, 1721, 1721, 1736, 1736, 1757, 1757, 1764, 1764, 2973, 2973, 2974, 2974, 3083, 3083, 3084, 3084, 3100, 3100, 3107, 3107, 3267, 3267, 3300, 3300], "q = (1/2, 1/2, 0)": [30, 30, 35, 35, 39, 39, 44, 44, 50, 50, 53, 53, 60, 60, 63, 63, 68, 68, 72, 72, 75, 75, 76, 76, 79, 79, 82, 82, 91, 91, 92, 92, 100, 100, 105, 105, 112, 112, 121, 121, 126, 126, 135, 135, 138, 138, 143, 143, 184, 184, 189, 189, 192, 192, 196, 196, 198, 198, 205, 205, 397, 397, 400, 400, 407, 407, 420, 420, 463, 463, 465, 465, 503, 503, 508, 508, 533, 533, 535, 535, 612, 612, 614, 614, 642, 642, 648, 648, 659, 659, 665, 665, 754, 754, 754, 754, 808, 808, 830, 830, 838, 838, 865, 865, 922, 922, 928, 928, 943, 943, 943, 943, 962, 962, 966, 966, 1067, 1067, 1070, 1070, 1208, 1208, 1208, 1208, 1253, 1253, 1254, 1254, 1309, 1309, 1310, 1310, 1360, 1360, 1361, 1361, 1388, 1388, 1389, 1389, 1449, 1449, 1453, 1453, 1462, 1462, 1471, 1471, 1477, 1477, 1478, 1478, 1701, 1701, 1716, 1716, 1723, 1723, 1734, 1734, 1754, 1754, 1763, 1763, 2973, 2973, 2974, 2974, 3084, 3084, 3084, 3084, 3100, 3100, 3114, 3114, 3267, 3267, 3294, 3294], "q = (0, 1/2, 1/2)": [31, 31, 33, 33, 42, 42, 45, 45, 49, 49, 54, 54, 61, 61, 63, 63, 64, 64, 72, 72, 73, 73, 76, 76, 79, 79, 84, 84, 88, 88, 92, 92, 102, 102, 111, 111, 111, 111, 119, 119, 124, 124, 136, 136, 136, 136, 148, 148, 184, 184, 186, 186, 192, 192, 197, 197, 201, 201, 204, 204, 398, 398, 399, 399, 406, 406, 419, 419, 464, 464, 465, 465, 503, 503, 508, 508, 531, 531, 537, 537, 611, 611, 615, 615, 642, 642, 648, 648, 660, 660, 664, 664, 754, 754, 754, 754, 811, 811, 823, 823, 846, 846, 862, 862, 925, 925, 926, 926, 943, 943, 943, 943, 961, 961, 967, 967, 1067, 1067, 1070, 1070, 1208, 1208, 1208, 1208, 1252, 1252, 1254, 1254, 1309, 1309, 1310, 1310, 1360, 1360, 1361, 1361, 1389, 1389, 1390, 1390, 1447, 1447, 1454, 1454, 1466, 1466, 1466, 1466, 1477, 1477, 1478, 1478, 1703, 1703, 1713, 1713, 1729, 1729, 1735, 1735, 1750, 1750, 1761, 1761, 2973, 2973, 2974, 2974, 3084, 3084, 3085, 3085, 3104, 3104, 3112, 3112, 3267, 3267, 3291, 3291], "q = (1/2, 1/2, 1/2)": [33, 33, 33, 33, 42, 42, 44, 44, 51, 51, 53, 53, 57, 57, 61, 61, 66, 66, 70, 70, 75, 75, 80, 80, 81, 81, 86, 86, 87, 87, 95, 95, 96, 96, 105, 105, 113, 113, 122, 122, 125, 125, 135, 135, 136, 136, 143, 143, 186, 186, 187, 187, 191, 191, 195, 195, 200, 200, 204, 204, 398, 398, 399, 399, 407, 407, 420, 420, 464, 464, 464, 464, 503, 503, 508, 508, 533, 533, 535, 535, 612, 612, 614, 614, 642, 642, 648, 648, 659, 659, 665, 665, 754, 754, 754, 754, 808, 808, 830, 830, 838, 838, 865, 865, 924, 924, 926, 926, 943, 943, 943, 943, 962, 962, 966, 966, 1067, 1067, 1070, 1070, 1208, 1208, 1208, 1208, 1253, 1253, 1254, 1254, 1309, 1309, 1310, 1310, 1360, 1360, 1363, 1363, 1388, 1388, 1389, 1389, 1449, 1449, 1453, 1453, 1463, 1463, 1472, 1472, 1477, 1477, 1478, 1478, 1701, 1701, 1715, 1715, 1724, 1724, 1735, 1735, 1758, 1758, 1761, 1761, 2973, 2973, 2974, 2974, 3084, 3084, 3084, 3084, 3100, 3100, 3114, 3114, 3267, 3267, 3294, 3294]}, "dispersion_cm-1": {"(ζ, 0, 0)": {"ζ = 0": [0, 0, 0, 35, 37, 43, 45, 45, 52, 54, 55, 55, 56, 58, 59, 66, 67, 68, "…", 3107, 3267, 3267, 3292, 3293], "ζ = 1/4*": [19, 21, 32, 39, 42, 44, 45, 46, 46, 52, 55, 55, 57, 59, 61, "…", 3105, 3266, 3267, 3292, 3297], "ζ = 1/2": [28, 29, 35, 37, 37, 41, 47, 48, 53, 54, 55, 56, 56, 59, 60, "…", 3107, 3267, 3267, 3292, 3303]}, "(0, ζ, 0)": {"ζ = 0": [0, 0, 0, 35, 37, 43, 45, 45, 51, 52, 54, 55, 56, 59, 59, 66, 67, 68, "…", 3125, 3267, 3267, 3288, 3295], "ζ = 1/4*": [13, 20, 28, 34, 37, 42, 46, 47, 48, 48, 55, 55, 56, 58, 62, "…", 3123, 3267, 3267, 3289, 3294], "ζ = 1/2": [25, 25, 34, 34, 40, 40, 45, 45, 48, 48, 54, 54, 58, 58, 65, 65, 69, 69, 71, 71, 72, 72, 75, 75, 79, 79, 84, 84, 93, 93, "…", 3085, 3085, 3103, 3103, 3117, 3117, 3267, 3267, 3291, 3291]}, "(0, 0, ζ)": {"ζ = 0": [0, 0, 0, 35, 37, 44, 45, 45, 52, 52, 54, 55, 56, 58, 59, 66, 68, 68, "…", 3104, 3267, 3267, 3291, 3293], "ζ = 1/4*": [13, 14, 19, 33, 36, 43, 45, 46, 49, 53, 53, 54, 58, 60, 61, "…", 3103, 3267, 3267, 3291, 3292], "ζ = 1/2": [24, 24, 26, 26, 37, 37, 47, 47, 50, 50, 53, 53, 59, 59, 63, 63, 70, 70, 72, 72, 73, 73, 76, 76, 83, 83, 86, 86, 90, 90, "…", 3084, 3084, 3101, 3101, 3103, 3103, 3267, 3267, 3292, 3292]}}, "density_of_states": {"bin_width_cm-1": 200, "percent_of_modes": [32, 4, 9, 9, 11, 2, 11, 7, 7, 0, 0, 0, 0, 0, 2, 4, 2]}, "mean_frequency_cm-1": 904, "mean_frequency_by_element_cm-1": {"Cs": 61, "C": 937, "O": 495, "N": 751, "H": 1672, "Br": 77}, "debye_temperature_of_the_mean_frequency_K": 1735, "widest_gap_cm-1": 1207, "branch_groups": [{"branches": 48, "range_cm-1": [0, 148], "kinetic_energy_percent": {"O": 26, "Cs": 25, "Br": 25, "C": 14}}, {"branches": 12, "range_cm-1": [181, 212], "kinetic_energy_percent": {"N": 36, "O": 34, "C": 16, "H": 13}}, {"branches": 6, "range_cm-1": [397, 407], "kinetic_energy_percent": {"O": 78, "N": 10}}, {"branches": 2, "range_cm-1": [418, 428], "kinetic_energy_percent": {"O": 74, "N": 19}}, {"branches": 4, "range_cm-1": [462, 470], "kinetic_energy_percent": {"C": 41, "H": 31, "O": 17, "N": 11}}, {"branches": 4, "range_cm-1": [502, 508], "kinetic_energy_percent": {"O": 37, "C": 32, "N": 28}}, {"branches": 4, "range_cm-1": [530, 539], "kinetic_energy_percent": {"C": 47, "O": 21, "H": 19, "N": 12}}, {"branches": 4, "range_cm-1": [609, 617], "kinetic_energy_percent": {"C": 67, "H": 19, "O": 11}}, {"branches": 4, "range_cm-1": [642, 649], "kinetic_energy_percent": {"C": 40, "O": 32, "H": 14, "N": 14}}, {"branches": 4, "range_cm-1": [659, 665], "kinetic_energy_percent": {"O": 62, "C": 35}}, {"branches": 4, "range_cm-1": [753, 755], "kinetic_energy_percent": {"C": 75}}, {"branches": 2, "range_cm-1": [807, 811], "kinetic_energy_percent": {"H": 78, "N": 13}}, {"branches": 6, "range_cm-1": [822, 868], "kinetic_energy_percent": {"H": 83, "N": 10}}, {"branches": 4, "range_cm-1": [922, 929], "kinetic_energy_percent": {"C": 68, "H": 20}}, {"branches": 4, "range_cm-1": [942, 944], "kinetic_energy_percent": {"C": 37, "H": 32, "N": 22}}, {"branches": 4, "range_cm-1": [960, 968], "kinetic_energy_percent": {"C": 40, "N": 29, "H": 26}}, {"branches": 4, "range_cm-1": [1067, 1070], "kinetic_energy_percent": {"N": 60, "H": 25}}, {"branches": 4, "range_cm-1": [1207, 1210], "kinetic_energy_percent": {"H": 74, "C": 19}}, {"branches": 4, "range_cm-1": [1250, 1255], "kinetic_energy_percent": {"C": 54, "H": 23, "N": 23}}, {"branches": 4, "range_cm-1": [1309, 1310], "kinetic_energy_percent": {"H": 61, "C": 34}}, {"branches": 8, "range_cm-1": [1346, 1393], "kinetic_energy_percent": {"H": 57, "C": 37}}, {"branches": 12, "range_cm-1": [1446, 1479], "kinetic_energy_percent": {"H": 36, "C": 30, "N": 25}}, {"branches": 12, "range_cm-1": [1698, 1766], "kinetic_energy_percent": {"C": 62, "O": 27}}, {"branches": 4, "range_cm-1": [2973, 2975], "kinetic_energy_percent": {"H": 94}}, {"branches": 4, "range_cm-1": [3083, 3086], "kinetic_energy_percent": {"H": 92}}, {"branches": 4, "range_cm-1": [3100, 3125], "kinetic_energy_percent": {"H": 92}}, {"branches": 2, "range_cm-1": [3266, 3267], "kinetic_energy_percent": {"H": 92}}, {"branches": 2, "range_cm-1": [3288, 3308], "kinetic_energy_percent": {"H": 93}}], "zero_point_energy_meV_per_atom": 168.2, "vibrational_free_energy_meV_per_atom": {"50 K": 168, "100 K": 165, "200 K": 155, "298 K": 139, "600 K": 69, "1000 K": -65}, "vibrational_entropy_J_per_K_mol_atoms": {"50 K": 3.0, "100 K": 7.0, "200 K": 12.7, "298 K": 17.0, "600 K": 27.2, "1000 K": 37.0}, "isochoric_heat_capacity_J_per_K_mol_atoms": {"50 K": 4.4, "100 K": 6.9, "200 K": 9.7, "298 K": 12.0, "600 K": 17.3, "1000 K": 20.7}, "isochoric_specific_heat_at_298_K_J_per_g_K": 0.53, "mean_on_site_force_constant_N_per_m": {"Cs": 34, "C": 870, "O": 468, "N": 800, "H": 227, "Br": 33}, "rms_displacement_along_one_axis_at_298_K_Å": {"Cs": 0.16, "C": 0.153, "O": 0.182, "N": 0.159, "H": 0.213, "Br": 0.167}, "rms_displacement_along_one_axis_at_0_K_Å": {"Cs": 0.05, "C": 0.064, "O": 0.077, "N": 0.069, "H": 0.137, "Br": 0.057}, "rms_displacement_by_axis_at_298_K_Å": {"Cs": {"a": 0.149, "b": 0.143, "c": 0.155}, "C": {"a": 0.138, "b": 0.146, "c": 0.15}, "O": {"a": 0.154, "b": 0.16, "c": 0.176}, "N": {"a": 0.135, "b": 0.147, "c": 0.148}, "H": {"a": 0.196, "b": 0.203, "c": 0.206}, "Br": {"a": 0.167, "b": 0.159, "c": 0.163}}}, "structure": {"cell": {"a": 8.974, "b": 9.06, "c": 13.546, "beta": 131.85}, "sites": [["Cs", "4e", 0.1399, 0.1088, 0.3651], ["C", "4e", 0.233, 0.6356, 0.6608], ["C", "4e", 0.3432, 0.7296, 0.1762], ["C", "4e", 0.3399, 0.5116, 0.5573], ["C", "4e", 0.3995, 0.7234, 0.0943], ["O", "4e", 0.1416, 0.6288, 0.6981], ["O", "4e", 0.3641, 0.1045, 0.0226], ["O", "4e", 0.4548, 0.6109, 0.0779], ["N", "4e", 0.2517, 0.5135, 0.6095], ["N", "4e", 0.3962, 0.6444, 0.5429], ["H", "4e", 0.2002, 0.0871, 0.1128], ["H", "4e", 0.2641, 0.6289, 0.1621], ["H", "4e", 0.4861, 0.7313, 0.2799], ["H", "4e", 0.4683, 0.6382, 0.5079], ["Br", "4e", 0.126, 0.1801, 0.6315]], "relaxed_in": "r²SCAN+rVV10", "starting_structure": "a measured one from the Crystallography Open Database"}, "ground_state": {"method": "r²SCAN+rVV10", "program": "dft", "energy_above_hull_meV_per_atom": 86, "magnetic_order": "none"}, "notes_on_the_results": {"notes": ["The zone's boundary is listed only where a wave doubles the cell. The softest mode there has 39% of its kinetic energy on Cs, 21% on Br, 16% on O and 15% on C."]}, "run_times": {"this_property": ["r²SCAN+rVV10 single point, 408 runs: from 10 s (60 atoms, 16 k-points) to 62 s (120 atoms, 8 k-points) on 16 vCPUs, summing to 2.7 h.", "r²SCAN DFPT permittivity and Born charges with their ground state (60 atoms, 12 k-points, further k-points of its own for the field's response): 44 s on 16 vCPUs (AMD EPYC).", "phonopy, phonon spectrum and thermal properties from given force constants (60 atoms): 20 s on 4 vCPUs (AMD EPYC).", "phonopy, phonon density of states from given force constants (60 atoms): 7 s on 4 vCPUs (AMD EPYC).", "phonopy, phonon dispersion from given force constants (60 atoms): 3 s on 4 vCPUs (AMD EPYC).", "Together these used 43 vCPU-hours."]}}